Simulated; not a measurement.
{"formula": "Sn3O4", "space_group": "P4_2/mbc", "property": "Mössbauer parameters", "of": {"nucleus": "119Sn"}, "method": {"name": "r²SCAN", "program": "dft", "known_error": "In our tests its isomer shifts missed 27 measured ones by 0.12 mm/s on average, and its splittings were typically a quarter off, and too large for tin(II)."}, "notes": ["The parameters are for atoms at rest. Velocities are for the γ ray of 23.87 keV. The splitting has the sign of eQVzz, for the excited level's tabulated quadrupole moment Q of −132 mb (Stone, IAEA, INDC(NDS)-0833, 2021). A site's number counts its element's sites in the structure's order.", "The isomer shift is against CaSnO₃ or SnO₂, from the density at the nucleus by a straight line that is fitted to the measured shifts of 27 sites. How well it ranks similar crystals hasn't been tested.", "Spin–orbit coupling is left out, which can move the gradients at and beside Sn. In our tests it moved some heavy elements' by next to nothing, and Bi's in Bi₂Se₃ by over half.", "The remaining notes are on the crystal's structure and ground state.", "The gap in r²SCAN is typically 20 to 30% too narrow, by our tests."], "structure": {"cell": {"a": 8.678, "c": 6.222}, "sites": [["Sn", "4d", 0, 0.5, 0.25], ["Sn", "8h", 0.1482, 0.1657, 0], ["O", "8g", 0.3314, 0.8314, 0.25], ["O", "8h", 0.1002, 0.6246, 0]], "relaxed_in": "r²SCAN", "starting_structure": "a guess, made by putting other elements into another crystal's structure, and relaxing or resizing it with learned potentials"}, "values": {"sites": {"Sn1": {"isomer_shift_mm_per_s": 0.2, "quadrupole_splitting_mm_per_s": -0.4, "Vzz_1e21_V_per_m2": 4.87, "asymmetry": 0.08, "Vzz_axis": "at right angles to c"}, "Sn2": {"isomer_shift_mm_per_s": 3.07, "quadrupole_splitting_mm_per_s": 1.82, "Vzz_1e21_V_per_m2": -21.6, "asymmetry": 0.32, "Vzz_axis": "at right angles to c"}}, "mean_isomer_shift_mm_per_s": 2.11}, "ground_state": {"method": "r²SCAN", "program": "dft", "energy_above_hull_meV_per_atom": 38, "magnetic_order": "none"}, "notes_on_the_results": {"notes": ["By Löwdin's projections, Sn1's valence shell holds 0.84 s and 1.50 p electrons, of which the p orbital along the axis of Vzz holds 0.49 electrons, and the two across it 0.50 each on average; Sn2's valence shell holds 1.67 s and 1.42 p electrons, of which the p orbital along the axis of Vzz holds 0.66 electrons, and the two across it 0.38 each on average. These counts move charge from anions to cations, so they compare only between sites with like neighbours, and to about 0.03 electron. In our tests such counts followed large changes of a gradient, but not always those of about 10%. In a few test crystals an s electron was worth about +3.6 mm/s of shift, and a p electron −0.4."]}, "run_times": {"this_property": ["r²SCAN single point with electric field gradients (28 atoms, 72 k-points): 16 s on 4 vCPUs (AMD EPYC).", "r²SCAN single point (28 atoms, 72 k-points): 28 s on 4 vCPUs (AMD EPYC).", "Together these used 2.9 vCPU-minutes."]}}